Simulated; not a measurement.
{"formula": "LuV2Al20", "space_group": "Fd-3m", "property": "orbital make-up of the electronic states", "method": {"name": "r²SCAN, with Löwdin's projections of the states", "program": "our DFT code", "known_error": "In our tests on 61 crystals, our DFT code and VASP agreed within 0.05 eV on a centre and 1 point on a share nine times in ten, but another choice of orbitals often changes a share by 10 to 60% of itself, and typically moves a centre by 0.1 eV, or by 0.3 for an early metal's d and 0.7 for a metal's p."}, "notes": ["Our DFT code projects the states on free atoms' orbitals, made orthogonal by Löwdin's method, and our own script averages over energy, so counts and shares are approximate.", "A shell's centre is the mean energy of the middle 80% of its filled states, over all its element's atoms, and its marks are the means around their 10% and 90% points. Its count includes its share of the bonds, so a formally empty shell has one too.", "Energies are from the Fermi level, and states are counted down to −12 eV, or −17 for Lu 5d, V 3d and Al 3p. A shell may have gaps between its marks, so its centre is a mean and needn't be a level. Weight in a distant band can pull a mark far out, and the centre too.", "Densities of states are of both spins, and are converged to about 5%, except beside narrow peaks and in dips. Those at the Fermi level are averaged over about 0.1 eV, so beside a steep edge they take in its tail.", "The rest of the states lies in shells that aren't named, such as most elements' outer s, or in no orbital, as between the atoms. Most metals' empty p shells aren't projected on, so their neighbours' counts and shares take in part of that weight.", "The d shell of Lu is wide enough to take in part of the neighbours' states, so its weight in the filled states and at the Fermi level can be too high.", "r²SCAN puts Lu's filled 4f levels too high, so their centre is too shallow.", "These states are calculated without spin–orbit coupling, which would split Lu 4f."], "structure": {"origin_choice": 2, "cell": {"a": 14.358}, "sites": [["Lu", "8a", 0.125, 0.125, 0.125], ["V", "16d", 0.5, 0.5, 0.5], ["Al", "16c", 0, 0, 0], ["Al", "48f", 0.4865, 0.125, 0.125], ["Al", "96g", 0.0592, 0.0592, 0.3249]], "relaxed_in": "r²SCAN", "starting_structure": "a measured one from the Crystallography Open Database"}, "values": {"filled_shells": {"Lu 5d": {"electrons_per_atom": 2.5, "centre_eV": -3.21, "lower_mark_eV": -6.7, "upper_mark_eV": -0.8}, "Lu 4f": {"electrons_per_atom": 14.0, "centre_eV": -5.5, "lower_mark_eV": -5.5, "upper_mark_eV": -5.5}, "V 3d": {"electrons_per_atom": 4.4, "centre_eV": -2.14, "lower_mark_eV": -4.5, "upper_mark_eV": -0.5}, "Al 3p": {"electrons_per_atom": 2.1, "centre_eV": -4.4, "lower_mark_eV": -8.8, "upper_mark_eV": -1.1}}, "states_at_the_fermi_level_per_eV_per_atom": 0.34, "mean_states_per_eV_per_atom_in_ranges_from_the_fermi_level": {"−1.5 to 0 eV": 0.32, "−0.3 to 0 eV": 0.35, "0 to 0.3 eV": 0.37, "0 to 1.5 eV": 0.5}, "shares_at_the_fermi_level_percent": {"Al 3p": 43, "V 3d": 20, "Lu 5d": 6, "the rest": 30}, "states_at_the_fermi_level_per_eV_per_atom_of_its_element": {"Lu 5d": 0.46, "Lu 4f": 0.004, "V 3d": 0.79, "Al 3p": 0.17}}, "ground_state": {"method": "r²SCAN", "program": "our DFT code", "energy_above_hull_meV_per_atom": 0, "magnetic_order": "none"}, "notes_on_the_results": {"notes": ["Within 1.5 eV of the Fermi level the density of states, per eV and atom and averaged over about 0.1 eV, is highest (0.62) at +0.65 eV. Within 1.5 eV of the Fermi level it is lowest (0.22) at −0.60 eV."]}, "run_times": {"this_property": ["Our DFT code, r²SCAN single point with density of states (46 atoms, 5×5×5 k-mesh, 8×8×8 k-mesh for the density of states): 38 s on 16 vCPUs (AMD EPYC)."]}}